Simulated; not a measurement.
{"title": "The resistivity that dilute O adds to ZrSi2", "method": "Plane-wave PAW DFT in our DFT code, at 570 eV with a Fermi–Dirac smearing of 0.1 eV. In a small cell of 72 sites, r²SCAN relaxed each defect from one or more shaken starts with no symmetry, and the lowest end was searched for lower electronic and magnetic states in each functional but LAK, which is run without spin, and only where r²SCAN finds no moment. A moment that gains under 0.01 eV is dropped. That form, and up to two within 0.2 eV of it, were then relaxed with their symmetry held in a large cell of 216 sites at the crystal's own lattice, which chose between them. The resistivity is that of a lone defect in the infinite metal, to all orders in the large cell's self-consistent potential (on 3×3×3 k-points), and is averaged over its equivalent sites and orientations. One at.% is one defect for each 100 of the crystal's atoms. At the Zr site, a separate search in that small cell began with the guest in holes beside the empty site, or in the place of an unlike neighbour that had moved onto it. A few of its lowest new ends were further starts, and were ranked in the large cell too. One is taken if it's lower by about 0.02 eV or more. PBEsol, RPBE and LAK take the same structure, scaled to their own volume of the crystal. It's the cold, dilute limit, with no phonons, clusters or Kondo effect, and with no spin–orbit coupling unless that is named.", "our tests": "In our r²SCAN tests on about ten symmetric defects in six good metals, a denser mesh or a smearing of 0.04 eV changed the resistivity by at most 2%, and a cell of half the size by at most 4% (or 5% for one very weak scatterer). On 28 impurities' places, about twice as many fresh starts of the same kinds found nothing lower by more than about 0.01 eV, but other kinds of start often did. The functionals' spread is no bound on the error. Every guest between the sites also had a separate search, which began with it in a host atom's place. That found a lower form for about one in twelve, all in compounds, and their records give that form or tell of it. About half of all the guests between the sites also had a wider search in VASP, which led to a form lower than ours for about 4% of them, so some of the rest probably have one too. Where H, B, C, N, O, F, P, S, Cl or Ar stands for a host atom, it was also searched from farther off that site. That found a lower form or pair at about one site in five, as their records say. Other guests had that search only in a few roomy hosts. About 600 of the searched sites also had a wider search in VASP, which led to a still lower form or pair at about 4% of them, so some of the rest probably have one too.", "lab check": "This method passed its lab check on elemental metals. The main method differed from the measured residual resistivities of 67 solutes and vacancies, in 12 elemental metals, by 30% on average, where our limit for passing is 35%. The 6 vacancies were off by a factor of 1.6 on average (5 too high), and the 12 solutes in cobalt by a factor of 1.6 on average (11 too low). The worst was a magnetic solute, too low by a factor of 4.9 in r²SCAN, but within a quarter in three other functionals. The main method differed from 6 less certain values, among them Ru's only two, by a factor of 2.3 on average. We found no measurement for Rh, Ir or a compound.", "host": {"formula": "ZrSi2", "structure": "C49", "space group": "Cmcm (63)", "a, b and c in r²SCAN, Å": [3.689, 14.871, 3.665]}, "defects": [{"defect": "O between the sites", "the added resistivity in the dilute limit, in µΩ·cm per at.%, as a mean over directions": {"r²SCAN": 30.3, "PBEsol": 27.8, "RPBE": 28.6, "LAK": 32.2}, "the methods' range, as % of their mean": 15, "that resistivity along each axis, in r²SCAN": {"a": 22.5, "b": 53.8, "c": 14.5}, "that resistivity from the small cell, in r²SCAN": {"relaxed": 29.9}, "the relaxed defect, in r²SCAN": {"nearest atoms' distances from it, Å (and those of their sites in the perfect crystal)": ["1 Si at 1.63 (1.28)"], "largest move of a host atom, Å": 0.41, "swelling of the crystal at a fixed number of sites, Å³, from the stress": 13.3, "Bader charge, e": -1.59, "host atoms' median Bader charges, e": {"Zr": 1.44}}, "search": {"starts": 7, "of which ended in this form": 2, "next lowest ends, in r²SCAN": [{"eV higher, in the large cell": 0.2, "nearest atoms": {"Si": 1}, "shortest distance, Å": 1.62}, {"eV higher, in the small cell": 0.49, "nearest atoms": {"Si": 1}, "shortest distance, Å": 1.65}]}}, {"defect": "O bound to a vacancy on the Zr site", "the added resistivity in the dilute limit, in µΩ·cm per at.%, as a mean over directions": {"r²SCAN": 76.1, "PBEsol": 72.9, "RPBE": 71.9, "LAK": 77.7}, "the methods' range, as % of their mean": 8, "that resistivity along each axis, in r²SCAN": {"a": 61.0, "b": 120.0, "c": 46.8}, "that resistivity from the small cell, in r²SCAN": {"relaxed": 79.2, "with the host's atoms left on their sites": 78.7}, "the relaxed defect, in r²SCAN": {"nearest atoms' distances from it, Å (and those of their sites in the perfect crystal)": ["1 Si at 1.68 (1.60)", "1 Si at 1.78 (2.12)"], "largest move of a host atom, Å": 0.41, "distance from the site's middle, Å": 1.71, "swelling of the crystal at a fixed number of sites, Å³, from the stress": -0.5, "Bader charge, e": -1.69, "host atoms' median Bader charges, e": {"Zr": 1.44}}, "search": {"starts": 9, "of which ended in this form": 1, "next lowest ends, in r²SCAN": [{"eV higher, in the large cell": 0.03, "nearest atoms": {"Si": 2}, "shortest distance, Å": 1.69}, {"eV higher, in the large cell": 0.18, "nearest atoms": {"Si": 3}, "shortest distance, Å": 1.77}, {"eV higher, in the large cell": 0.34, "nearest atoms": {"Si": 3}, "shortest distance, Å": 1.74}]}, "doubts": ["Some of these results are doubtful; see the notes after them."], "notes_on_the_results": {"doubts": ["Another form lies within 0.04 eV, and may be the real one."]}}, {"defect": "O bound to a vacancy on the Si site 4c (number 1)", "the added resistivity in the dilute limit, in µΩ·cm per at.%, as a mean over directions": {"r²SCAN": 51.5, "PBEsol": 50.5, "RPBE": 51.0, "LAK": 52.0}, "the methods' range, as % of their mean": 3, "that resistivity along each axis, in r²SCAN": {"a": 37.5, "b": 77.5, "c": 39.4}, "that resistivity from the small cell, in r²SCAN": {"relaxed": 52.3, "with the host's atoms left on their sites": 50.5}, "the relaxed defect, in r²SCAN": {"nearest atoms' distances from it, Å (and those of their sites in the perfect crystal)": ["1 Si at 1.73 (1.86)"], "largest move of a host atom, Å": 0.17, "distance from the site's middle, Å": 0.88, "swelling of the crystal at a fixed number of sites, Å³, from the stress": 0.7, "Bader charge, e": -1.53, "host atoms' median Bader charges, e": {"Zr": 1.44}}, "search": {"starts": 6, "of which ended in this form": 4, "next lowest ends, in r²SCAN": [{"eV higher, in the small cell": 0.53, "nearest atoms": {"Zr": 3, "Si": 2}, "shortest distance, Å": 2.09}]}}, {"defect": "O bound to a vacancy on the Si site 4c (number 2)", "the added resistivity in the dilute limit, in µΩ·cm per at.%, as a mean over directions": {"r²SCAN": 49.2, "PBEsol": 46.7, "RPBE": 50.7, "LAK": 52.3}, "the methods' range, as % of their mean": 11, "that resistivity along each axis, in r²SCAN": {"a": 28.5, "b": 99.8, "c": 19.4}, "that resistivity from the small cell, in r²SCAN": {"relaxed": 49.0, "with the host's atoms left on their sites": 50.6}, "the relaxed defect, in r²SCAN": {"nearest atoms' distances from it, Å (and those of their sites in the perfect crystal)": ["1 Si at 1.68 (1.60)"], "largest move of a host atom, Å": 0.12, "distance from the site's middle, Å": 1.0, "swelling of the crystal at a fixed number of sites, Å³, from the stress": 1.3, "Bader charge, e": -1.53, "host atoms' median Bader charges, e": {"Zr": 1.44}}, "search": {"starts": 6, "of which ended in this form": 4, "next lowest ends, in r²SCAN": [{"eV higher, in the small cell": 0.21, "nearest atoms": {"Si": 2, "Zr": 1}, "shortest distance, Å": 1.84}, {"eV higher, in the small cell": 1.66, "nearest atoms": {"Zr": 3}, "shortest distance, Å": 1.95}]}}], "where it sits": {"about": "Each place's energy over the lowest one's, in eV, with any host atom that it replaces returned to the crystal. Vibrations are left out, and this doesn't say how much dissolves. The energies depend on the host's chemical potentials, and are given at the two outer bounds, where one of its own point defects costs nothing. A compound that forms a second phase first can stop an eV or more short of either. A functional is left out if those defects lack it, or if in it they would form by themselves. A place that is lowest at both bounds is lowest at any composition, and otherwise these don't settle it.", "at the bound that is rich in Zr": {"between the sites": {"r²SCAN": 0.99, "PBEsol": 1.1, "RPBE": 1.01}, "bound to a vacancy on the Zr site": {"r²SCAN": 3.5, "PBEsol": 4.03, "RPBE": 3.33}, "bound to a vacancy on the Si site 4c (number 1)": {"r²SCAN": 0.0, "PBEsol": 0.0, "RPBE": 0.0}, "bound to a vacancy on the Si site 4c (number 2)": {"r²SCAN": 0.84, "PBEsol": 0.8, "RPBE": 0.76}}, "at the bound that is rich in Si": {"between the sites": {"r²SCAN": 0.63, "PBEsol": 0.71, "RPBE": 0.63}, "bound to a vacancy on the Zr site": {"r²SCAN": 0.0, "PBEsol": 0.0, "RPBE": 0.0}, "bound to a vacancy on the Si site 4c (number 1)": {"r²SCAN": 1.2, "PBEsol": 1.44, "RPBE": 1.1}, "bound to a vacancy on the Si site 4c (number 2)": {"r²SCAN": 2.04, "PBEsol": 2.24, "RPBE": 1.86}}, "halfway between those": {"between the sites": {"r²SCAN": 0.21, "PBEsol": 0.18, "RPBE": 0.27}, "bound to a vacancy on the Zr site": {"r²SCAN": 1.15, "PBEsol": 1.3, "RPBE": 1.12}, "bound to a vacancy on the Si site 4c (number 1)": {"r²SCAN": 0.0, "PBEsol": 0.0, "RPBE": 0.0}, "bound to a vacancy on the Si site 4c (number 2)": {"r²SCAN": 0.84, "PBEsol": 0.8, "RPBE": 0.76}}}, "series": ["The resistivity of O between the sites in conductors for wiring", "The resistivity of foreign atoms between the sites of ZrSi2", "The resistivity of O in place of an atom in conductors for wiring", "The resistivity of foreign atoms on the Zr site of ZrSi2", "The resistivity of foreign atoms on the Si site 4c (number 1) of ZrSi2", "The resistivity of foreign atoms on the Si site 4c (number 2) of ZrSi2"], "structures, in r²SCAN": {"crystal": {"primitive vectors, Å": [[0.0, 0.0, -3.6654], [-3.6887, 0.0, 0.0], [-1.8443, 7.4354, 0.0]], "atoms, Å": ["Zr -3.6887 1.575 -0.9164", "Zr -1.8443 5.8604 -2.7491", "Si -1.8443 0.7683 -2.7491", "Si -3.6887 6.6671 -0.9164", "Si -1.8443 3.7137 -0.9164", "Si -3.6887 3.7217 -2.7491"], "supercell, in primitive vectors": [[-3, 3, 0], [3, 3, 0], [-3, 1, -2]]}, "O between the sites": {"place in the crystal, Å": [-1.799, 2.43, -0.916], "nearest atoms, from there": ["O 0 0 0", "Si -0.297 1.603 0", "Zr 1.913 -0.888 0", "Zr -1.973 -0.846 0", "Si -0.041 -1.763 -1.858", "Si -0.041 -1.763 1.858", "Si 1.872 1.333 -1.88", "Si 1.872 1.333 1.88", "Si -1.968 1.336 -1.874", "Si -1.968 1.336 1.874", "Si -0.042 -3.219 0", "Si 3.623 1.299 0", "Si -0.05 1.284 -3.671", "Si -0.05 1.284 3.671", "Zr -0.039 3.448 -1.86", "Zr -0.039 3.448 1.86", "Si -3.783 1.308 0", "Zr 1.797 -0.857 -3.649", "Zr 1.797 -0.857 3.649", "Zr -1.883 -0.851 -3.647", "Zr -1.883 -0.851 3.647", "Si 3.677 -1.684 -1.839", "Si 3.677 -1.684 1.839", "Si -3.755 -1.674 1.835", "Si -3.755 -1.674 -1.835", "Si 1.81 4.242 0", "Si -1.895 4.248 0"]}, "O bound to a vacancy on the Zr site": {"place of the site that lost its atom, Å": [-3.689, 1.575, -0.916], "nearest atoms, from there": ["O -1.586 0.583 -0.251", "Si -1.608 -0.566 -1.608", "Si 1.704 -0.673 -1.753", "Si 1.706 -0.683 1.758", "Si -1.779 -0.886 1.816", "Si 1.749 2.07 -0.013", "Si 0.069 2.127 1.851", "Si -1.712 2.245 -0.053", "Si 1.808 -2.252 0.003", "Si 0.116 2.19 -1.921", "Si -1.849 -2.337 -0.026", "Zr 0 -3.141 -1.833", "Zr -0.002 -3.159 1.841", "Zr -0.019 -0.001 3.672", "Zr 3.676 0.01 0.001", "Zr -0.003 0.016 -3.682", "Zr -3.758 -0.027 0.015", "Si -3.689 2.14 1.816", "Si -1.848 2.132 3.682", "Si 1.846 2.147 3.675", "Si -1.849 -2.269 -3.608", "Si -1.843 2.145 -3.688", "Si 3.699 2.151 1.827", "Si 1.848 -2.269 -3.618", "Si 1.849 -2.275 3.624", "Si 3.705 2.156 -1.83", "Si 1.867 2.162 -3.698", "Si -3.726 2.168 -1.831"]}, "O bound to a vacancy on the Si site 4c (number 1)": {"place in the crystal, Å": [-1.844, 0.768, -2.749], "nearest atoms, from there": ["O 0 0.055 -0.874", "Si 0 -1.391 1.748", "Si 0 -1.471 -1.69", "Zr 1.764 0.845 -1.867", "Zr -1.764 0.845 -1.867", "Zr -1.838 0.806 1.863", "Zr 1.838 0.806 1.863", "Zr 1.871 -2.417 0.033", "Zr -1.871 -2.417 0.033", "Si 0 2.933 1.818", "Si -1.808 2.948 0.003", "Si 1.808 2.948 0.003", "Si 0 3.027 -1.859", "Si -3.616 -0.005 0.001", "Si 3.616 -0.005 0.001", "Si 0 -0.053 3.666", "Si 0 -0.074 -3.742", "Si 3.668 -1.543 -1.829", "Si -3.668 -1.543 -1.829", "Si 3.687 -1.534 1.845", "Si -3.687 -1.534 1.845", "Si 0 -4.509 0.011", "Zr 1.826 -2.328 -3.64", "Zr -1.826 -2.328 -3.64", "Zr 1.828 -2.343 3.663", "Zr -1.828 -2.343 3.663"]}, "O bound to a vacancy on the Si site 4c (number 2)": {"place in the crystal, Å": [-1.844, 3.714, -0.916], "nearest atoms, from there": ["O 0.72 -0.039 0.698", "Si -1.841 0.009 -1.817", "Si 1.892 0.003 1.9", "Si -1.929 -0.021 1.882", "Si 1.911 0.038 -1.908", "Zr 0.02 2.027 1.808", "Zr 1.823 -2.025 0.012", "Zr 0.012 2.159 -1.897", "Zr -1.912 -2.149 0.012", "Si -1.81 2.839 -0.016", "Si -0.015 -2.862 -1.818", "Si 1.837 2.909 -0.012", "Si -0.009 -2.913 1.845", "Si -0.001 -0.006 -3.644", "Si -3.67 0.001 0", "Si 0.006 -0.026 3.699", "Si 3.731 0.016 0.002", "Si -0.004 -4.429 0.001", "Zr 1.843 -2.137 -3.684", "Zr -1.853 -2.145 -3.685", "Zr 1.856 -2.145 3.693", "Zr -3.709 2.145 1.832", "Zr 3.707 2.142 1.841", "Zr -1.86 -2.162 3.692", "Zr -3.709 2.156 -1.838", "Zr 3.717 2.17 -1.846"]}}, "run_times": ["r²SCAN relaxation of the perfect crystal in our DFT code (6 atoms): 23 s on 8 vCPUs (AMD EPYC).", "r²SCAN relaxations from several starts, without symmetry, in our DFT code, 6 runs (72 to 73 atoms): 232 to 1,350 s each on 16 vCPUs (AMD EPYC, Intel Xeon).", "r²SCAN relaxation in our DFT code, 4 runs (216 to 217 atoms): 517 to 1,163 s each on 16 vCPUs (AMD EPYC, Intel Xeon, Intel Xeon 6975P-C).", "r²SCAN search for lower electronic states in our DFT code, 4 runs (72 to 73 atoms): 472 to 763 s each on 16 vCPUs (AMD EPYC, Intel Xeon).", "PBEsol stresses of the perfect crystal, for its volume, in our DFT code (6 atoms): 41 s on 8 vCPUs (AMD EPYC).", "PBEsol search for lower electronic states in our DFT code, 3 runs (72 to 73 atoms): 206 to 279 s each on 16 vCPUs (AMD EPYC, Intel Xeon).", "RPBE stresses of the perfect crystal, for its volume, in our DFT code (6 atoms): 40 s on 8 vCPUs (AMD EPYC).", "RPBE search for lower electronic states in our DFT code, 3 runs (72 to 73 atoms): 227 to 283 s each on 16 vCPUs (AMD EPYC, Intel Xeon 6975P-C).", "r²SCAN residual resistivity in our DFT code, 11 runs (72 to 217 atoms): 116 to 1,373 s each on 16 vCPUs (AMD EPYC, Intel Xeon, Intel Xeon 6975P-C).", "PBEsol residual resistivity in our DFT code, in which at least one calculation stopped for want of memory, 2 runs: 387 to 640 s each on 16 vCPUs (Intel Xeon, Intel Xeon 6975P-C).", "PBEsol residual resistivity in our DFT code, 2 runs (216 to 217 atoms): 24 to 37 s each on one H100.", "RPBE residual resistivity in our DFT code, in which at least one calculation stopped for want of memory, 2 runs: 368 to 521 s each on 16 vCPUs (Intel Xeon 6975P-C, Intel Xeon Platinum 8488C).", "RPBE residual resistivity in our DFT code, 2 runs (216 to 217 atoms): 29 to 31 s each on one H100.", "LAK stresses of the perfect crystal, for its volume, in our DFT code (6 atoms): 53 s on 8 vCPUs (AMD EPYC).", "LAK residual resistivity in our DFT code, in which at least one calculation stopped for want of memory, 3 runs: 94 to 264 s each on 16 vCPUs (AMD EPYC, Intel Xeon).", "LAK residual resistivity in our DFT code, 3 runs (216 to 217 atoms): 34 to 44 s each on one H100.", "r²SCAN single point on the perfect supercell in our DFT code, 2 runs (72 to 216 atoms): 11 to 47 s each on 16 vCPUs (AMD EPYC).", "PBEsol single point on the perfect supercell in our DFT code (216 atoms): 28 s on 16 vCPUs (AMD EPYC).", "RPBE single point on the perfect supercell in our DFT code (216 atoms): 35 s on 16 vCPUs (AMD EPYC).", "r²SCAN stresses of the perfect crystal, for its volume, in our DFT code (6 atoms): 48 s on 8 vCPUs (AMD EPYC).", "r²SCAN relaxation in our DFT code, in which at least one calculation stopped for want of memory, 4 runs: 261 to 311 s each on 16 vCPUs (AMD EPYC, Intel Xeon).", "r²SCAN relaxation in our DFT code, 4 runs (216 atoms): 31 to 40 s each on one H100.", "RPBE residual resistivity in our DFT code, 2 runs (216 atoms): 568 to 786 s each on 16 vCPUs (AMD EPYC, Intel Xeon 6975P-C).", "PBEsol residual resistivity in our DFT code, 2 runs (216 atoms): 662 to 738 s each on 16 vCPUs (Intel Xeon 6975P-C).", "LAK residual resistivity in our DFT code (216 atoms): 983 s on 16 vCPUs (Intel Xeon 6975P-C).", "PBEsol search for lower electronic states in our DFT code, in which at least one calculation stopped for want of memory: 259 s on 16 vCPUs (AMD EPYC).", "PBEsol search for lower electronic states in our DFT code (72 atoms): 136 s on 32 vCPUs (AMD EPYC).", "RPBE search for lower electronic states in our DFT code, in which at least one calculation stopped for want of memory: 219 s on 16 vCPUs (AMD EPYC).", "RPBE search for lower electronic states in our DFT code (72 atoms): 20 s on one H100."]}